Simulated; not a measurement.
{"formula": "Pt2AuAl", "space_group": "P4/mmm", "property": "optical response and colour of a metal", "method": {"name": "r²SCAN", "program": "dft", "known_error": "In our tests on 21 metals, its reflectance near 633 nm missed the measured one by 4 percentage points in the median, but by 19 to 28 in copper, TiN and AuAl₂, and in an earlier test by 38 in VN."}, "notes": ["The spectrum is that of independent particles, without local fields or spin–orbit coupling. The free electrons' damping isn't calculated, but taken as 0.1 eV. The transitions between bands are smeared by 0.1 eV, and their lifetimes, which would smooth peaks and dips, are left out.", "A reflectance is a flat surface's at normal incidence, and the colour is that of its mirror reflection in daylight. They and ε are means over polarisations. The film is free-standing and has that mean ε, and the sunlight is AM1.5G. The sphere is far smaller than the wavelength, and a value for a range is a mean over photon energy.", "r²SCAN puts the filled d bands of Au too high, so any transitions from them begin too low, in a true metal by some tenths of an eV.", "The lowest plasmon is taken as the first energy at which ε₁ rises through zero with an ε₂ under 2, or under 5 if that zero is sharp. The strongest peak of energy loss can lie far higher. Over 8 eV ε₁ often grazes zero, so the plasmon can be many eV wide, and another zero could have counted. Its energy hasn't been tested against measurement."], "values": {"unscreened_plasma_energy_of_free_electrons_eV": 2.63, "least_unscreened_plasma_energy_over_polarisations_eV": 2.51, "polarisation_of_plasmon_and_onset": "none, as they are those of the mean ε", "lowest_plasmon_eV": 16.68, "interband_onset_eV": null, "reflectance_percent": {"450 nm": 57, "550 nm": 64, "633 nm": 67, "650 nm": 67}, "permittivity_at_633_nm": {"ε1": -9.3, "ε2": 39}, "interband_ε2": {"0.5 eV": 4.7, "0.75 eV": 16, "1 eV": 28, "1.25 eV": 47, "1.5 eV": 49, "2 eV": 35, "3 eV": 14, "5 eV": 7.4}, "plasmonic_quality_−ε1/ε2_at_633_nm": 0.24, "colour_CIELAB": {"L*": 84, "a*": 0, "b*": 6, "C*": 6}, "sunlight_absorbed_by_an_opaque_piece_percent": 39, "daylight_through_a_10_nm_film_percent": 16, "width_of_hyperbolic_range_eV": 0.0, "absorption_of_a_small_sphere_in_water_um2_per_um3": {"400 to 700 nm": 13, "700 to 1350 nm": 2.1}, "mean_interband_ε2_from_800_to_2500_nm": 31}, "structure": {"cell": {"a": 3.997, "c": 3.825}, "sites": [["Pt", "2e", 0, 0.5, 0.5], ["Au", "1a", 0, 0, 0], ["Al", "1c", 0.5, 0.5, 0]], "relaxed_in": "r²SCAN", "starting_structure": "a calculated one from the Alexandria database"}, "ground_state": {"method": "r²SCAN", "program": "dft", "energy_above_hull_meV_per_atom": 101, "magnetic_order": "none"}, "notes_on_the_results": {"notes": ["The free electrons' plasma energy is 2.63 eV (2.7 across c and 2.5 along c). The mean ε₁ first rises through zero at 0.39 eV, but with an ε₂ of 14 that is too damped to count as a plasmon. The lowest zero that is sharp, or has little loss, is the plasmon at 16.68 eV.", "Up to 8 eV, the mean ε₂ of the transitions between bands has a local peak of 53 at 1.4 eV. It is already over 1 at 0.3 eV, the lowest energy that is looked at, so no onset is given. A clear window, in which it stays under 1 just above the plasmon, is looked for only where the plasmon lies under 5 eV.", "At 633 nm, depending on the polarisation, it reflects 65% across c and 73% along c, a contrast of 9 points by the unrounded values.", "The absorption of a small sphere of it in water has no strong, clear peak between 0.5 and 5 eV, but rises to 64 μm² per μm³ by 5 eV. The sphere's plasmon needs ε₁ near −3.5 and a small ε₂.", "From 7.13 eV to 7.74 eV, ε₁ is negative for one polarisation and positive for another, and that is the widest of several such stretches. But to count as hyperbolic it has to be larger in size than ε₂ in both, and no such range is 0.05 eV wide. Within that stretch it comes nearest at 7.28 eV, where ε is −0.36 + 6.5i across c and 1.3 + 6.3i along c.", "The remaining notes are on the crystal's structure and ground state.", "Spin–orbit coupling takes the ground state's density of states at the Fermi level from 0.13 to 0.16 per eV per atom."]}, "run_times": {"this_property": ["r²SCAN single point with independent-particle optics (4 atoms, 972 k-points, 61 bands, k·p interpolation between the k-points): 65 s on 4 vCPUs (Intel Xeon)."]}}